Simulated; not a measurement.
{"material": "amorphous In₇₆Ga₁₁Si₇Zn₆ oxide", "family": "amorphous oxide semiconductors", "design": {"base": "In", "second": "Ga", "second_percent": 11, "third": "Zn", "third_percent": 6, "fourth": "Si", "fourth_percent": 7}, "nominal_atomic_percent": {"Ga": 4.39, "In": 30.34, "O": 60.08, "Si": 2.79, "Zn": 2.4}, "method": "One cell of this glass, which learned potentials quenched from the melt and DFT then relaxed. One cell's values scatter about the glass's. Springs kept the hot anions from pairing. So fast a quench leaves more disorder than a real glass has, and the composition may really crystallise or unmix. VASP then calculated the cells in r²SCAN+rVV10 at one k-point, without spin. A cell counts as relaxed if no force is over 0.15 eV/Å. A learned potential proposes how the ions follow a strain or a field, and directions in which it slides are pinned. That can leave one cell's modulus a fifth too high. The moduli are Voigt's averages, an upper bound. Neighbours are counted within 1.32 times the cation's usual distance to its three nearest anions, and their means are over the cations. The mean bond length averages each kind of bond's median. The formation energy is from the elements' crystals and molecules, whose runs had their own cutoff and k-meshes, with no correction. The electrons' responses are plain r²SCAN's. The spectrum is of independent electrons on a finer mesh, with the empty bands raised by HSE06's shift. Tauc's line is fitted where α is 30,000 to 200,000 per cm, and no gap is given where it ends well below the cells' lowest transitions. The index is at 633 nm, from ε∞ in a finite field, with that spectrum's dispersion.", "check_against_measurements": {"summary": "Against measurements on dense films and bulk glasses of oxides and oxynitrides, this method's mean error, and its root-mean-square error in a change, were: density 1% low and 5% (45 cases); Young's modulus 18% low and 21% (29 cases); index 1% high and 3% (34 cases); dielectric constant κ 3% low and 37% (76 cases); Tauc gap 13% low and 23% (31 cases, and 1 with no value). Over amorphous materials of all sorts, they were 1% high and 2% for 50 bond lengths, and 1% high and 13% for 53 coordination numbers. No formation energy or thermal conductivity was compared.", "properties": {"density": {"bar": "met", "least_change_taken_as_resolved": "12%"}, "Young's modulus": {"bar": "missed, with an error in a change of 21% (23% among films), against a bar of 11% and 64% for predicting no change", "least_change_taken_as_resolved": "26%"}, "refractive index": {"bar": "missed, with an error in a change of 4.1% among films, against a bar of 3.5% and 19% for predicting no change", "least_change_taken_as_resolved": "7%"}, "dielectric constant κ": {"bar": "missed, with an error in a change of 37% (45% among films), against a bar of 15% and 90% for predicting no change", "least_change_taken_as_resolved": "57%"}, "mean bond length": {"bar": "missed, with an error in a change of 2.7% among films, against a bar of 2% and 22% for predicting no change", "least_change_taken_as_resolved": "4%"}, "mean coordination number": {"bar": "missed, with an error in a change of 13% (15% among films), against a bar of 10% and 69% for predicting no change", "least_change_taken_as_resolved": "17%"}}}, "atoms_in_the_cell": {"Ga": 4, "In": 30, "O": 59, "Si": 3, "Zn": 2}, "density_g_per_cm3": 6.449, "youngs_modulus_gpa": 109.943, "mean_coordination": 5.564, "mean_bond_length_angstrom": 2.114, "formation_energy_ev_per_atom": -1.909, "bulk_modulus_gpa": 121.133, "shear_modulus_gpa": 40.758, "failures": [], "structure_from_the_learned_potential": {"cubic_cell_side_angstrom": 10.817, "positions_angstrom": {"Ga": [[10.564, 7.838, 6.285], [2.41, 10.122, 6.041], [1.858, 8.772, 1.487], [0.422, 10.335, 3.858]], "In": [[3.014, 9.934, 9.702], [3.421, 5.039, 9.78], [5.602, 1.826, 5.745], [0.445, 3.71, 9.392], [5.109, 9.449, 4.541], [8.084, 1.745, 7.937], [8.553, 2.68, 0.044], [1.445, 1.612, 0.669], [1.814, 7.21, 4.012], [8.225, 10.464, 5.366], [2.108, 4.633, 5.948], [5.329, 2.131, 10.289], [7.432, 7.29, 5.871], [10.013, 2.215, 2.855], [8.443, 8.559, 8.789], [0.756, 6.921, 9.397], [5.004, 5.097, 4.348], [9.474, 5.095, 3.942], [5.313, 9.987, 7.668], [3.169, 2.062, 3.878], [6.775, 5.25, 1.276], [9.446, 10.417, 0.89], [5.946, 4.881, 7.508], [6.72, 2.041, 2.698], [3.545, 7.297, 6.948], [2.997, 2.128, 7.948], [10.015, 7.183, 1.486], [0.309, 1.846, 5.935], [2.141, 4.925, 1.876], [10.809, 10.611, 8.397]], "O": [[1.331, 5.26, 10.693], [8.679, 8.796, 6.707], [8.416, 1.249, 1.615], [2.289, 2.765, 9.882], [8.361, 3.451, 3.258], [0.642, 8.234, 0.243], [7.181, 1.565, 9.738], [4.068, 8.23, 10.346], [6.883, 0.294, 6.935], [3.179, 8.573, 5.016], [5.276, 0.811, 1.137], [4.619, 3.554, 8.826], [0.126, 3.406, 4.523], [4.078, 5.182, 0.893], [3.018, 10.2, 1.098], [10.184, 5.339, 8.633], [7.147, 8.797, 4.372], [4.109, 5.384, 6.323], [0.29, 0.41, 2.01], [9.437, 6.697, 5.278], [1.222, 0.05, 10.065], [5.068, 6.371, 8.819], [1.317, 6.638, 5.951], [7.75, 6.321, 8.118], [5.161, 3.018, 3.875], [10.781, 8.377, 8.114], [9.17, 7.081, 10.183], [9.173, 10.266, 9.667], [9.768, 2.324, 9.116], [0.359, 5.907, 2.773], [8.394, 6.149, 2.328], [9.761, 0.567, 4.269], [5.781, 6.344, 2.877], [1.618, 0.594, 7.274], [2.322, 2.794, 2.158], [6.28, 7.064, 0.307], [8.052, 4.675, 10.246], [3.49, 2.702, 5.933], [10.553, 2.961, 0.86], [5.495, 8.223, 6.443], [6.354, 8.802, 9.125], [2.724, 7.281, 2.099], [4.287, 0.066, 6.007], [5.222, 9.08, 2.275], [8.763, 8.798, 1.835], [3.087, 9.179, 7.741], [6.763, 3.041, 6.974], [6.68, 0.717, 4.298], [4.038, 0.217, 3.357], [6.465, 3.253, 0.987], [1.209, 3.347, 7.313], [9.616, 0.752, 6.885], [0.587, 9.362, 5.573], [1.69, 0.7, 4.64], [2.379, 6.156, 8.364], [6.689, 5.42, 5.565], [2.853, 5.152, 3.954], [4.294, 0.658, 8.991], [0.738, 8.767, 2.96]], "Si": [[4.46, 10.476, 1.906], [8.747, 5.761, 9.278], [5.483, 7.596, 9.823]], "Zn": [[7.205, 7.936, 2.606], [4.54, 7.151, 1.559]]}}, "structure_relaxed_by_dft": {"cubic_cell_side_angstrom": 10.793, "positions_angstrom": {"Ga": [[10.543, 7.823, 6.269], [2.409, 10.109, 6.014], [1.848, 8.766, 1.483], [0.415, 10.318, 3.835]], "In": [[2.969, 9.902, 9.673], [3.422, 5.029, 9.756], [5.601, 1.83, 5.739], [0.449, 3.7, 9.372], [5.113, 9.437, 4.532], [8.075, 1.727, 7.934], [8.535, 2.676, 0.052], [1.461, 1.613, 0.671], [1.803, 7.187, 4.0], [8.211, 10.436, 5.357], [2.096, 4.619, 5.933], [5.302, 2.14, 10.277], [7.41, 7.27, 5.846], [9.994, 2.212, 2.853], [8.409, 8.54, 8.772], [0.758, 6.901, 9.367], [4.993, 5.077, 4.337], [9.441, 5.076, 3.943], [5.291, 9.968, 7.666], [3.167, 2.064, 3.873], [6.761, 5.239, 1.288], [9.455, 10.393, 0.863], [5.941, 4.87, 7.488], [6.704, 2.012, 2.687], [3.534, 7.276, 6.925], [3.002, 2.122, 7.932], [9.998, 7.165, 1.484], [0.313, 1.849, 5.93], [2.125, 4.911, 1.868], [10.776, 10.582, 8.365]], "O": [[1.312, 5.257, 10.672], [8.661, 8.774, 6.693], [8.408, 1.232, 1.612], [2.315, 2.768, 9.872], [8.33, 3.429, 3.274], [0.643, 8.233, 0.222], [7.151, 1.576, 9.721], [4.036, 8.207, 10.328], [6.866, 0.289, 6.933], [3.181, 8.553, 4.991], [5.264, 0.83, 1.153], [4.627, 3.547, 8.788], [0.137, 3.409, 4.519], [4.069, 5.156, 0.898], [3.005, 10.199, 1.09], [10.157, 5.32, 8.592], [7.145, 8.774, 4.352], [4.104, 5.364, 6.308], [0.313, 0.403, 2.003], [9.417, 6.673, 5.274], [1.19, 0.068, 10.043], [5.054, 6.358, 8.802], [1.323, 6.629, 5.945], [7.715, 6.308, 8.095], [5.162, 3.001, 3.874], [10.764, 8.363, 8.098], [9.155, 7.06, 10.154], [9.128, 10.26, 9.624], [9.765, 2.294, 9.106], [0.358, 5.885, 2.775], [8.387, 6.117, 2.315], [9.725, 0.573, 4.247], [5.769, 6.339, 2.886], [1.62, 0.598, 7.267], [2.333, 2.79, 2.149], [6.268, 7.048, 0.315], [8.026, 4.658, 10.215], [3.482, 2.705, 5.925], [10.538, 2.966, 0.871], [5.489, 8.203, 6.433], [6.329, 8.794, 9.125], [2.711, 7.269, 2.091], [4.274, 0.079, 6.002], [5.217, 9.061, 2.258], [8.739, 8.778, 1.79], [3.074, 9.154, 7.722], [6.785, 3.04, 6.953], [6.653, 0.686, 4.289], [4.016, 0.208, 3.357], [6.445, 3.249, 0.997], [1.203, 3.339, 7.308], [9.59, 0.75, 6.857], [0.588, 9.352, 5.556], [1.687, 0.707, 4.628], [2.372, 6.122, 8.332], [6.686, 5.396, 5.544], [2.844, 5.127, 3.941], [4.274, 0.649, 8.995], [0.704, 8.728, 2.949]], "Si": [[4.448, 10.457, 1.9], [8.725, 5.742, 9.246], [5.459, 7.581, 9.812]], "Zn": [[7.176, 7.939, 2.569], [4.522, 7.128, 1.567]]}}, "run_times": ["melt and quench on the learned potential PET-MAD-S 1.6 (with VASP's single points, to correct its pressure), 6 runs (98 to 103 atoms): 2,285 to 5,745 s each on 16 vCPUs (AMD EPYC).", "r²SCAN+rVV10 relaxation in VASP, 6 runs (98 to 103 atoms): 985 to 4,065 s each on 16 vCPUs (AMD EPYC, Intel Xeon).", "r²SCAN response to a field in VASP, 4 runs (98 to 100 atoms): 1,685 to 2,973 s each on 16 vCPUs (AMD EPYC, Intel Xeon).", "r²SCAN response to a field in VASP (again, by damped steps, as the Born charges had missed their sum rule) (98 atoms): 4,969 s on 16 vCPUs (AMD EPYC).", "r²SCAN+rVV10 force constants in VASP, 4 runs (98 to 100 atoms): 1,194 to 2,029 s each on 16 vCPUs (AMD EPYC, Intel Xeon).", "r²SCAN+rVV10 elastic constants in VASP, 6 runs (98 to 103 atoms): 2,395 to 4,377 s each on 16 vCPUs (AMD EPYC, Intel Xeon).", "HSE06 levels in VASP, 4 runs (98 to 100 atoms): 200 to 364 s each on 16 vCPUs (AMD EPYC, Intel Xeon).", "r²SCAN optical spectrum in VASP, 4 runs (98 to 100 atoms): 1,961 to 2,471 s each on 16 vCPUs (AMD EPYC, Intel Xeon)."]}